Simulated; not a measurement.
{"formula": "MgAgAu2", "space_group": "I4/mmm", "property": "optical response and colour of a metal", "method": {"name": "r²SCAN", "program": "dft", "known_error": "In our tests on 21 metals, its reflectance near 633 nm missed the measured one by 4 percentage points in the median, but by 19 to 28 in copper, TiN and AuAl₂, and in an earlier test by 38 in VN."}, "notes": ["The spectrum is that of independent particles, without local fields or spin–orbit coupling. The free electrons' damping isn't calculated, but taken as 0.1 eV. The transitions between bands are smeared by 0.1 eV, and their lifetimes, which would smooth peaks and dips, are left out.", "A reflectance is a flat surface's at normal incidence, and the colour is that of its mirror reflection in daylight. They and ε are means over polarisations. The film is free-standing and has that mean ε, and the sunlight is AM1.5G. The sphere is far smaller than the wavelength, and a value for a range is a mean over photon energy. The dip is the lowest clear local minimum from 390 to 750 nm, and its place is only rough.", "r²SCAN puts the filled d bands of Ag and Au too high, so any transitions from them begin too low, in a true metal by some tenths of an eV.", "The lowest plasmon is taken as the first energy at which ε₁ rises through zero with an ε₂ under 2, or under 5 if that zero is sharp."], "values": {"unscreened_plasma_energy_of_free_electrons_eV": 8.65, "least_unscreened_plasma_energy_over_polarisations_eV": 8.5, "polarisation_of_plasmon_and_onset": "none, as they are those of the mean ε", "lowest_plasmon_eV": null, "interband_onset_eV": null, "reflectance_percent": {"450 nm": 75, "550 nm": 75, "633 nm": 78, "650 nm": 80}, "permittivity_at_633_nm": {"ε1": -15, "ε2": 9.4}, "dip_in_reflectance": {"wavelength_nm": 570, "reflectance_percent": 73}, "interband_ε2": {"0.5 eV": 44, "0.75 eV": 24, "1 eV": 9.2, "1.25 eV": 6.7, "1.5 eV": 6.2, "2 eV": 8.6, "3 eV": 3.9, "5 eV": 4.4}, "plasmonic_quality_−ε1/ε2_at_633_nm": 1.6, "colour_CIELAB": {"L*": 90, "a*": -2, "b*": 1, "C*": 2}, "sunlight_absorbed_by_an_opaque_piece_percent": 16, "daylight_through_a_10_nm_film_percent": 32, "width_of_hyperbolic_range_eV": 0.0, "absorption_of_a_small_sphere_in_water_um2_per_um3": {"400 to 700 nm": 23, "700 to 1350 nm": 1.8}, "mean_interband_ε2_from_800_to_2500_nm": 16}, "structure": {"cell": {"a": 4.181, "c": 7.927}, "sites": [["Mg", "2a", 0, 0, 0], ["Ag", "2b", 0, 0, 0.5], ["Au", "4d", 0, 0.5, 0.25]], "relaxed_in": "r²SCAN", "starting_structure": "a calculated one from the Open Quantum Materials Database"}, "ground_state": {"method": "r²SCAN", "program": "dft", "energy_above_hull_meV_per_atom": 5, "magnetic_order": "none"}, "notes_on_the_results": {"notes": ["The free electrons' plasma energy is 8.65 eV (8.7 across c and 8.5 along c). The mean ε₁ first rises through zero at 6.81 eV, but with an ε₂ of 2.8 that is too damped to count as a plasmon. With such a loss a zero counts only if its width is under a fifth of its energy, and this one's width is more than that energy. The mean ε has no plasmon up to 22 eV.", "Up to 8 eV, the mean ε₂ of the transitions between bands has a local peak of 10 at 2.2 eV. It is already over 1 at 0.3 eV, the lowest energy that is looked at, so no onset is given.", "At 633 nm, depending on the polarisation, it reflects 80% across c and 74% along c, a contrast of 7 points by the unrounded values.", "The absorption of a small sphere of it in water has no strong, clear peak between 0.5 and 5 eV, but rises to 87 μm² per μm³ by 5 eV. The sphere's plasmon needs ε₁ near −3.5 and a small ε₂.", "From 6.41 eV to 6.97 eV, ε₁ is negative for one polarisation and positive for another. But to count as hyperbolic it has to be larger in size than ε₂ in both, and no such range is 0.05 eV wide. Within that stretch it comes nearest at 6.74 eV, where ε is −0.16 + 2.7i across c and 0.19 + 3.0i along c."]}, "run_times": {"this_property": ["r²SCAN single point with independent-particle optics (4 atoms, 864 k-points, 22 empty bands, k·p interpolation between the k-points): 2.5 min on 4 vCPUs (AMD EPYC)."]}}